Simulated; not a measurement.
{"formula": "Nb12PdGa3", "space_group": "Pmmm", "property": "optical response and colour of a metal", "method": {"name": "r²SCAN", "program": "dft", "known_error": "In our tests on 21 metals, its reflectance near 633 nm missed the measured one by 4 percentage points in the median, but by 19 to 28 in copper, TiN and AuAl₂, and in an earlier test by 38 in VN."}, "notes": ["The spectrum is that of independent particles, without local fields or spin–orbit coupling. The free electrons' damping isn't calculated, but taken as 0.1 eV. The transitions between bands are smeared by 0.1 eV, and their lifetimes, which would smooth peaks and dips, are left out.", "A reflectance is a flat surface's at normal incidence, and the colour is that of its mirror reflection in daylight. They and ε are means over polarisations. The film is free-standing and has that mean ε, and the sunlight is AM1.5G. The sphere is far smaller than the wavelength, and a value for a range is a mean over photon energy.", "The lowest plasmon is taken as the first energy at which ε₁ rises through zero with an ε₂ under 2, or under 5 if that zero is sharp. The strongest peak of energy loss can lie far higher. Over 8 eV ε₁ often grazes zero, so the plasmon can be many eV wide, and another zero could have counted. Its energy hasn't been tested against measurement."], "structure": {"cell": {"a": 5.15, "b": 5.167, "c": 10.357}, "sites": [["Nb", "2m", 0, 0.2526, 0], ["Nb", "2n", 0, 0.2472, 0.5], ["Nb", "2s", 0.5, 0, 0.12], ["Nb", "2s", 0.5, 0, 0.3715], ["Nb", "4x", 0.2511, 0.5, 0.2505], ["Pd", "1f", 0.5, 0.5, 0], ["Ga", "1h", 0.5, 0.5, 0.5], ["Ga", "2q", 0, 0, 0.252]], "relaxed_in": "r²SCAN", "starting_structure": "a calculated one from the Alexandria database"}, "values": {"unscreened_plasma_energy_of_free_electrons_eV": 2.95, "least_unscreened_plasma_energy_over_polarisations_eV": 2.44, "polarisation_of_plasmon_and_onset": "along b", "lowest_plasmon_eV": 19.58, "interband_onset_eV": null, "reflectance_percent": {"450 nm": 57, "550 nm": 62, "633 nm": 66, "650 nm": 65}, "permittivity_at_633_nm": {"ε1": -8.0, "ε2": 32}, "interband_ε2": {"0.5 eV": 153, "0.75 eV": 74, "1 eV": 47, "1.25 eV": 41, "1.5 eV": 36, "2 eV": 30, "3 eV": 20, "5 eV": 11}, "plasmonic_quality_−ε1/ε2_at_633_nm": 0.25, "colour_CIELAB": {"L*": 83, "a*": 1, "b*": 5, "C*": 5}, "sunlight_absorbed_by_an_opaque_piece_percent": 34, "daylight_through_a_10_nm_film_percent": 17, "width_of_hyperbolic_range_eV": 0.0, "absorption_of_a_small_sphere_in_water_um2_per_um3": {"400 to 700 nm": 11, "700 to 1350 nm": 3.7}, "mean_interband_ε2_from_800_to_2500_nm": 61}, "ground_state": {"method": "r²SCAN", "program": "dft", "energy_above_hull_meV_per_atom": 39, "magnetic_order": "none"}, "notes_on_the_results": {"notes": ["The free electrons' plasma energy is 2.95 eV (3.1 along a, 3.2 along b and 2.4 along c). The plasmon is given for light polarised along b, where the crystal conducts best. With the transitions between bands, the lowest plasmon lies at 19.58 eV, where that polarisation's ε₁ rises through zero and ε₂, with the free electrons' part, is 0.61.", "For light polarised along b, the ε₂ of the transitions between bands is already over 1 at 0.3 eV, the lowest energy that is looked at, so no onset is given. A clear window, in which it stays under 1 just above the plasmon, is looked for only where the plasmon lies under 5 eV.", "At 633 nm, depending on the polarisation, it reflects 66% along a, 67% along b and 64% along c, a contrast of 2 points by the unrounded values.", "The absorption of a small sphere of it in water has no strong, clear peak between 0.5 and 5 eV, but rises to 49 μm² per μm³ by 5 eV. The sphere's plasmon needs ε₁ near −3.5 and a small ε₂."]}, "run_times": {"this_property": ["r²SCAN single point with independent-particle optics (16 atoms, 216 k-points, 256 bands, k·p interpolation between the k-points): 6.0 min on 4 vCPUs (Intel Xeon)."]}}